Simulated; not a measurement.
{"formula": "C2H3InO5", "space_group": "I-42d", "property": "second-order optical susceptibility", "method": {"name": "r²SCAN perturbation theory to third order, for the electrons at low frequency with the ions held, on the structure from r²SCAN+rVV10", "program": "The DFT code, with our own scripts for the figures over directions", "known_error": "In our tests on 17 crystals with gaps over 1.5 eV in r²SCAN, a main entry was typically 15% from the one measured with infrared light and at worst 3 times it, in NaNO₂, and small entries were far rougher."}, "notes": ["The response has local fields but no excitons, and keeps r²SCAN's own gap, which is about 5.1 eV on its k-mesh, though a mesh can miss the band edges.", "d is half of χ⁽²⁾, in Voigt's notation with x, y and z along a, b and c. Symmetry, and Kleinman's at low frequency, gives the entries that aren't listed, and all change sign in the inverted crystal.", "A powder's d is Kurtz and Perry's root mean square over orientations, which ignores phase matching. The largest d is a size, without its sign.", "Miller's ratio is the powder's d over the cube of the mean linear susceptibility.", "The groups that contain hydrogen are held in one orientation here. In a real crystal such groups often turn or are disordered, which can average their share of the effect away.", "A direction in square brackets is a lattice vector's.", "The remaining notes are on the crystal's structure and ground state.", "The gap in r²SCAN+rVV10 is typically 20 to 30% too narrow, by our tests."], "values": {"powder_d_pm_per_V": 0.09, "largest_d_with_pump_and_harmonic_polarised_alike_pm_per_V": 0.12, "light_polarised_for_that_d": "along [112]", "d_pm_per_V": {"d14": 0.11}, "refractive_indices_for_light_polarised": {"across c": 1.613, "along c": 1.651}, "miller_ratio_pm_per_V": 0.02}, "structure": {"cell": {"a": 12.297, "c": 6.15}, "sites": [["In", "8d", 0.1444, 0.25, 0.125], ["H", "8d", 0.8804, 0.25, 0.125], ["H", "16e", 0.0624, 0.1238, 0.6654], ["C", "16e", 0.0093, 0.6436, 0.4856], ["O", "8d", 0.8013, 0.25, 0.125], ["O", "16e", 0.0025, 0.1869, 0.9482], ["O", "16e", 0.1009, 0.6213, 0.5656]], "relaxed_in": "r²SCAN+rVV10", "starting_structure": "a measured one from the Crystallography Open Database"}, "ground_state": {"method": "r²SCAN+rVV10", "program": "dft", "energy_above_hull_meV_per_atom": 96, "magnetic_order": "none"}, "run_times": {"this_property": ["r²SCAN DFPT Raman tensors and χ⁽²⁾ with their ground state (44 atoms, 3×3×3 k-mesh, further k-points of its own for the field's response): 84 s on 16 vCPUs (Intel Xeon)."]}}